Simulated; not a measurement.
{"formula": "MgTeCl6", "space_group": "C2/m", "property": "effective masses", "method": {"name": "r²SCAN+rVV10 without spin–orbit coupling or phonons, as the bare bands' conductivity masses, averaged over each edge's carriers at 300 K", "program": "The DFT code and BoltzTraP2 26.3.1", "known_error": "In our tests against HSE06 with spin–orbit coupling, r²SCAN's mean masses were 8% off for the electrons of 12 semiconductors and 13% off for the holes of nine, which were mostly too light."}, "notes": ["A carrier's mass is the harmonic mean over directions.", "The distance to the next band is the least at one k-point, among the states within 0.1 eV of the edge.", "Spin–orbit coupling on its heavy atoms can change the masses markedly.", "Coordinates of k are in the reciprocal axes of the conventional cell.", "The remaining notes are on the crystal's structure and ground state.", "The gap of a halide in r²SCAN+rVV10 is typically 25 to 35% too narrow, by our tests.", "With spin–orbit coupling a gap in r²SCAN+rVV10 is usually too narrow, so it needn't be nearer the real one than the gap without."], "structure": {"cell": {"a": 6.277, "b": 10.897, "c": 6.277, "beta": 108.41}, "sites": [["Mg", "2a", 0, 0, 0], ["Te", "2d", 0, 0.5, 0.5], ["Cl", "4i", 0.2526, 0, 0.7482], ["Cl", "8j", 0.2419, 0.159, 0.2422]], "relaxed_in": "r²SCAN+rVV10", "starting_structure": "a calculated one from the Alexandria database"}, "values": {"electron_mass_mₑ": 0.98, "electron_masses_by_direction_mₑ": {"along [101]": 0.4, "along [10−1]": 2.3, "along b": 6.8}, "electron_mass_within_layers_mₑ": 0.69, "electron_density_of_states_mass_mₑ": 2.5, "effective_density_of_conduction_states_at_300_K_per_cm3": 9.9e+19, "conduction_bottom_at": "zone-boundary point k = (0.5, 0.5, −0.5)", "distance_to_the_next_conduction_band_eV": 0.37, "hole_mass_mₑ": 1.6, "hole_masses_by_direction_mₑ": {"along [101]": 0.64, "along b": 3.6, "along [10−1]": 11}, "hole_mass_within_layers_mₑ": 1.2, "hole_density_of_states_mass_mₑ": 4.2, "effective_density_of_valence_states_at_300_K_per_cm3": 2.1e+20, "valence_top_at": "near k = (0.25, 0, 0.26)", "distance_to_the_next_valence_band_eV": 0.62}, "ground_state": {"method": "r²SCAN+rVV10", "program": "dft", "energy_above_hull_meV_per_atom": 79, "magnetic_order": "none"}, "run_times": {"this_property": ["r²SCAN+rVV10 single point with band energies, 5 runs (8 atoms, 45 k-points): from 8 s (bands at 88 k-points) to 17 s (bands at 320 k-points) on 16 vCPUs (Intel Xeon), summing to 55 s.", "r²SCAN+rVV10 single point with band energies (8 atoms, 45 k-points, bands at 1 k-point): 7 s on 4 vCPUs (Intel Xeon).", "BoltzTraP2, band interpolation and Boltzmann transport (8 atoms, 3 bands, 603 irreducible k-points): 6 s on 4 vCPUs (AMD EPYC).", "Together these used 16 vCPU-minutes."]}}